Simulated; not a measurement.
{"formula": "C14H14INO", "space_group": "P2_1", "property": "relaxed structure and formation energy", "method": {"name": "r²SCAN+rVV10", "program": "dft", "known_error": "On molecular and organic crystals with hydrogen in our tests, none with a Hubbard U, it put 14 formation energies 0.1 eV per atom below their measured enthalpies, and made volumes 5% too small, on average. Its competing phases and elements may have used any of our builds. Put on one zero, their energies agreed within 0.13 meV per atom in nine of ten, but about one magnetic run in fifty ended in another state."}, "notes": ["The values with spin–orbit coupling rest on a further run, with no atom moved. All the others leave it out.", "The hull is built from a list of measured and predicted phases of these elements, in the same method. Most of those were relaxed by a learned potential and then loosely by DFT, which in a few left the potential's cell as it was.", "The formation energy leaves out zero-point energy, which matters with so much hydrogen, and in our tests those of compounds rich in N–H bonds lay 0.06 to 0.19 eV per atom below their measured enthalpies.", "The cohesive energy is relative to free atoms, and not to free molecules.", "An organic compound can lie far above the hull and still keep, since its bonds change only over high barriers.", "The groups are judged by their atoms' distances, and leave out bonds to metals.", "A label such as C1 counts that element's sites, in the structure's order.", "The formation energy is relative to graphite, H₂ molecules, O₂ molecules, N₂ molecules and solid I₂.", "Our list of phases has no other structure of this formula, so none was compared.", "In a crystal of molecules, the gap in r²SCAN+rVV10 was typically 35 to 45% narrower than by G₀W₀ in our tests."], "structure": {"cell": {"a": 6.901, "b": 8.353, "c": 11.146, "beta": 106.01}, "sites": [["C", "2a", 0.0146, 0.0049, 0.1547], ["C", "2a", 0.0142, 0.5306, 0.0812], ["C", "2a", 0.0491, 0.4435, 0.6436], ["C", "2a", 0.035, 0.5, 0.3001], ["C", "2a", 0.0909, 0.4821, 0.974], ["C", "2a", 0.1075, 0.44, 0.7735], ["C", "2a", 0.1472, 0.9001, 0.7704], ["C", "2a", 0.1333, 0.0158, 0.4156], ["C", "2a", 0.1781, 0.9392, 0.9094], ["C", "2a", 0.168, 0.5085, 0.2112], ["C", "2a", 0.2002, 0.075, 0.2156], ["C", "2a", 0.2543, 0.0805, 0.3447], ["C", "2a", 0.2686, 0.4065, 0.9746], ["C", "2a", 0.308, 0.6473, 0.2308], ["H", "2a", 0.0251, 0.1585, 0.9294], ["H", "2a", -0.0115, 0.6214, 0.3172], ["H", "2a", 0.1444, 0.3938, 0.5901], ["H", "2a", 0.1139, 0.7731, 0.7532], ["H", "2a", 0.1155, 0.4486, 0.39], ["H", "2a", 0.1986, 0.8303, 0.966], ["H", "2a", 0.1818, 0.0237, 0.5165], ["H", "2a", 0.2812, 0.9271, 0.7404], ["H", "2a", 0.252, 0.3973, 0.2129], ["H", "2a", 0.2505, 0.759, 0.2623], ["H", "2a", 0.3109, 1.0145, 0.9455], ["H", "2a", 0.2973, 0.1237, 0.163], ["H", "2a", 0.3853, 0.314, 0.83], ["H", "2a", 0.3924, 0.3709, 0.0526], ["O", "2a", 0.4696, 0.6468, 0.2065], ["N", "2a", 0.2791, 0.3817, 0.8547], ["I", "2a", 0.4769, 0.698, 0.5608]], "relaxed_in": "r²SCAN+rVV10", "before_relaxation": {"source": "a measured one from the Crystallography Open Database", "space_group": "P2_1", "cell": {"a": 7.161, "b": 8.595, "c": 11.171, "beta": 103.79}, "sites": [["C", "2a", 0.0139, 0, 0.1543], ["C", "2a", 0.0268, 0.5253, 0.0835], ["C", "2a", 0.0345, 0.4394, 0.6411], ["C", "2a", 0.0589, 0.4985, 0.3038], ["C", "2a", 0.0949, 0.4809, 0.9705], ["C", "2a", 0.101, 0.4378, 0.7693], ["C", "2a", 0.124, 0.919, 0.7585], ["C", "2a", 0.1405, 0.0057, 0.4095], ["C", "2a", 0.1461, 0.9265, 0.8981], ["C", "2a", 0.1773, 0.5113, 0.2054], ["C", "2a", 0.1924, 0.0671, 0.2081], ["C", "2a", 0.2522, 0.0699, 0.3365], ["C", "2a", 0.261, 0.4098, 0.9614], ["C", "2a", 0.3093, 0.6475, 0.2247], ["H", "2a", 0.015, 0.1341, 0.9259], ["H", "2a", 0.0325, 0.601, 0.3324], ["H", "2a", 0.1076, 0.3962, 0.591], ["H", "2a", 0.1205, 0.8113, 0.732], ["H", "2a", 0.1278, 0.4382, 0.3739], ["H", "2a", 0.1425, 0.8229, 0.932], ["H", "2a", 0.1854, 0.0076, 0.4948], ["H", "2a", 0.232, 0.9697, 0.7367], ["H", "2a", 0.2518, 0.4157, 0.2053], ["H", "2a", 0.2659, 0.737, 0.2563], ["H", "2a", 0.267, 0.9754, 0.9381], ["H", "2a", 0.269, 0.1088, 0.1596], ["H", "2a", 0.3588, 0.343, 0.8183], ["H", "2a", 0.3591, 0.3817, 0.0286], ["O", "2a", 0.4639, 0.6541, 0.2041], ["N", "2a", 0.2656, 0.3853, 0.8429], ["I", "2a", 0.4848, 0.6754, 0.5816]]}}, "values": {"formation_energy_eV_per_atom": -0.077, "energy_above_hull_meV_per_atom": 206, "cohesive_energy_eV_per_atom": 4.91, "band_gap_eV": 3.14, "gap_is_direct": false, "least_direct_gap_eV": 3.16, "density_g_per_cm3": 1.82, "volume_Å3_per_atom": 9.96, "magnetic_order": "none", "formation_energy_with_spin_orbit_eV_per_atom": -0.076, "band_gap_with_spin_orbit_eV": 3.13, "least_direct_gap_with_spin_orbit_eV": 3.16, "covalent_groups_of_non_metals_per_formula_unit": {"C14H14INO": 1}, "dimensions_of_bonding": 0, "is_polar": true, "nearest_neighbours_Å": {"H–N": 1.02, "C–H": 1.08, "C–O": 1.22, "C–N": 1.37, "C–C": 1.38, "C–I": 2.11}, "neighbours": {"C1 and C5": "3 C at 1.38 to 1.49 Å", "C2 and C10": "1 H at 1.09 to 1.10 Å and 3 C at 1.49 to 1.56 Å", "C3, C8 and C11": "1 H at 1.08 Å and 2 C at 1.38 to 1.41 Å (C–C–C 118 to 120°)", "C4, C7 and C9": "2 H at 1.09 to 1.10 Å (108° apart) and 2 C at 1.53 to 1.56 Å (C–C–C 104 to 107°)", "C6": "1 N at 1.37 Å and 2 C at 1.39 and 1.42 Å", "C12": "2 C at 1.38 and 1.41 Å (123° apart) and 1 I at 2.11 Å", "C13": "1 H at 1.08 Å, 1 N at 1.37 Å and 1 C at 1.38 Å (N–C–C 110°)", "C14": "1 H at 1.11 Å, 1 O at 1.22 Å and 1 C at 1.49 Å (O–C–C 124°)", "H1, H2, H3, H4, H5, H6, H7, H8, H9, H10, H11, H12 and H14": "1 C at 1.08 to 1.11 Å", "H13": "1 N at 1.02 Å, facing 1 O at 1.83 Å (N–H···O 164°)", "O": "1 C at 1.22 Å", "N": "1 H at 1.02 Å and 2 C at 1.37 Å (C–N–C 109°)", "I": "1 C at 2.11 Å"}, "lowest_mixture_of_other_formulas": [{"formula": "C", "share_of_atoms": 0.387}, {"formula": "CH4", "space_group": "I-43m", "share_of_atoms": 0.323, "formation_energy_eV_per_atom": -0.258, "structure_is_from": "the Materials Project"}, {"formula": "NH4I", "space_group": "P4/nmm", "share_of_atoms": 0.194, "formation_energy_eV_per_atom": -0.499, "structure_is_from": "the Materials Project"}, {"formula": "H2O", "space_group": "R-3", "share_of_atoms": 0.097, "formation_energy_eV_per_atom": -1.067, "structure_is_from": "the Materials Project"}], "energy_above_that_mixture_meV_per_atom": 206}, "measured": ["Measured at an unlisted temperature: a = 7.161 Å, b = 8.595 Å, c = 11.171 Å and β = 103.79° (King et al., Organic letters, 2005; COD 1506609). The relaxed volume is 7.5% smaller. In the measured cell, the relaxed fractional coordinates put every atom but H within 0.29 Å of its measured place, and every H within 0.53 Å. A measured place of H is often rough, above all where it was found with X-rays, which hardly see H and put it too near the atom that it is bonded to."], "notes_on_the_results": {"notes": ["DFT reaches this structure both by itself and after a learned potential has taken the relaxation's first steps. No distortion of lower symmetry was looked for, except any that an order of spins or orbitals brings, so the crystal may be unstable against one.", "Its volume ends 8% smaller than in the measured structure from which it began. The calculation leaves out thermal and zero-point expansion.", "The strongest bonds, judged by their lengths, form separate C₁₄H₁₄ONI groups, and the shortest contact between those is H–O at 1.83 Å. Between atoms other than H it is O–N at 2.82 Å.", "No moments survive from a start with parallel spins.", "The band gap is indirect, from the zone-boundary point k = (0, 0, 0.5) to the zone-boundary point k = (0.5, 0, −0.5). The least direct gap lies at the zone-boundary point k = (0, 0, 0.5). Here k is in the reciprocal axes of the conventional cell."]}, "run_times": {"relaxation_and_ground_state": ["The learned potential PET-MAD, first guess at the structure, which DFT may not use (62 atoms): 55 s on 4 vCPUs (AMD EPYC).", "r²SCAN+rVV10 single point, 3 runs (62 atoms): from 18 s (12 k-points) to 32 s (16 k-points, spin-polarised) on 16 vCPUs (Intel Xeon), summing to 81 s.", "r²SCAN+rVV10 relaxation, 4 runs (62 atoms): from 33 s (16 k-points, 2 steps) to 1.9 min (16 k-points, 15 steps) on 16 vCPUs (Intel Xeon), summing to 4.4 min.", "r²SCAN+rVV10 single point with band energies, 3 runs (62 atoms, 16 k-points): from 17 s (bands at 11 k-points) to 56 s (bands at 70 k-points) on 16 vCPUs (Intel Xeon), summing to 1.9 min.", "r²SCAN+rVV10+SOC single point with band energies (62 atoms, 12 k-points, bands at 13 k-points): 32 s on 16 vCPUs (Intel Xeon).", "Together these used 2.2 vCPU-hours."]}}